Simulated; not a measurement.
{"formula": "Sr(N3)2", "space_group": "Fddd", "property": "electric field gradients and quadrupole couplings", "method": {"name": "r²SCAN", "program": "dft", "known_error": "In our tests on 74 crystals, 83 quadrupole couplings of various elements lay typically 10% from the measured ones, and within 25% four times in five, though small ones can be far off."}, "notes": ["The gradients are for atoms at rest. Vzz is the tensor's principal value of largest size. A coupling is the size of eQVzz/h, for the isotope's tabulated quadrupole moment Q (Stone, IAEA, INDC(NDS)-0833, 2021). A site's number counts its element's sites in the structure's order.", "The remaining notes are on the crystal's structure and ground state.", "r²SCAN makes azides too stable beside N₂. So an azide can seem stable though the real one would release energy by giving off N₂.", "The gap in r²SCAN is typically 20 to 30% too narrow, by our tests."], "structure": {"origin_choice": 2, "cell": {"a": 6.108, "b": 11.575, "c": 11.811}, "sites": [["Sr", "8a", 0.125, 0.125, 0.125], ["N", "16g", 0.125, 0.125, 0.5002], ["N", "32h", 0.0201, 0.3089, 0.9985]], "relaxed_in": "r²SCAN", "starting_structure": "a measured one from the Crystallography Open Database"}, "values": {"sites": {"Sr": {"Vzz_1e21_V_per_m2": -2.8, "asymmetry": 0.75, "isotope": "87Sr", "quadrupole_coupling_size_MHz": 20.7, "highest_NQR_line_MHz": 3.28}, "N1": {"Vzz_1e21_V_per_m2": -1.33, "asymmetry": 0.12, "Vzz_axis": "towards a neighbouring N", "isotope": "14N", "quadrupole_coupling_size_MHz": 0.659, "highest_NQR_line_MHz": 0.515}, "N2": {"Vzz_1e21_V_per_m2": 4.3, "asymmetry": 0.31, "Vzz_axis": "towards a neighbouring N", "isotope": "14N", "quadrupole_coupling_size_MHz": 2.12, "highest_NQR_line_MHz": 1.75}}}, "ground_state": {"method": "r²SCAN", "program": "dft", "energy_above_hull_meV_per_atom": 60, "magnetic_order": "none"}, "notes_on_the_results": {"notes": ["By Löwdin's projections, N1's p orbital along the axis of Vzz holds 1.12 electrons, and the two across it 1.19 each on average; N2's p orbital along the axis of Vzz holds 1.17 electrons, and the two across it 1.34 each on average. These counts move charge from anions to cations, so they compare only between sites with like neighbours, and to about 0.03 electron. In our tests an imbalance of under 0.2 electron followed the gradient poorly."]}, "run_times": {"this_property": ["r²SCAN single point with electric field gradients (14 atoms, 6×6×6 k-mesh): 9 s on 4 vCPUs (AMD EPYC).", "r²SCAN single point (14 atoms, 6×6×6 k-mesh): 16 s on 4 vCPUs (Intel Xeon).", "Together these used 1.7 vCPU-minutes."]}}